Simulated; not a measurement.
{"material": "amorphous In₇₁Ga₁₉Si₁₀ oxide", "nominal_atomic_percent": {"Ga": 7.45, "In": 27.84, "O": 60.78, "Si": 3.92}, "how_its_cells_were_made": "The learned potential PET-MAD-S 1.6 cooled 6 melts of about 100 atoms (starting temperature 3000 to 3600 K) at 65 to 80 K/ps, with its pressure corrected to DFT's, to 45% of their starting temperature, and then to 300 K in a few ps. VASP, in r²SCAN+rVV10 without spin, then relaxed each glass's atoms and volume at 0 K. Springs kept the hot anions from pairing. So fast a quench leaves more disorder than a real glass has, and the composition may really crystallise or unmix.", "cell": "Number 1 of 6. One cell's values scatter about the glass's.", "atoms_in_the_cell": {"Ga": 7, "In": 27, "O": 59, "Si": 4}, "structure": {"method": "A learned potential's quench, last relaxed in r²SCAN+rVV10 by our DFT code.", "cubic_cell_side_angstrom": 10.825, "positions_angstrom": {"Ga": [[4.17, 0.62, 4.11], [7.23, 8.66, 8.66], [7.7, 4.11, 1.86], [6.38, 9.83, 0.89], [3.7, 1.9, 6.78], [9.97, 0.53, 7.41], [3.64, 6.52, 4.14]], "In": [[1.06, 3.39, 8.23], [1.39, 10.29, 4.86], [3.5, 0.48, 9.39], [3.58, 9.28, 1.92], [0.68, 9.56, 10.41], [1.36, 8.37, 7.44], [9.34, 8.61, 5.57], [6.09, 2.56, 8.96], [4.88, 2.0, 1.42], [6.6, 0.02, 6.44], [5.52, 6.19, 1.68], [3.79, 7.93, 9.72], [8.69, 0.55, 10.49], [8.49, 7.19, 0.6], [4.37, 8.29, 6.58], [7.37, 1.03, 3.41], [3.72, 5.14, 7.3], [9.96, 6.5, 8.51], [0.58, 5.5, 5.32], [0.73, 7.43, 2.33], [2.48, 3.93, 2.53], [8.69, 3.16, 6.36], [9.72, 10.05, 2.57], [9.01, 3.7, 9.61], [5.41, 3.56, 4.39], [6.54, 8.48, 3.84], [10.56, 2.53, 3.5]], "O": [[10.11, 10.7, 9.13], [10.74, 8.67, 3.86], [5.43, 8.48, 8.37], [1.11, 3.87, 4.1], [2.25, 4.72, 9.5], [4.75, 4.26, 9.08], [5.84, 1.34, 4.83], [7.24, 5.4, 3.16], [8.19, 7.26, 9.34], [10.06, 4.55, 8.0], [2.64, 1.99, 8.25], [4.36, 3.48, 6.19], [3.15, 7.07, 7.95], [5.39, 9.54, 5.25], [10.39, 0.61, 0.94], [1.97, 8.41, 0.96], [4.13, 6.17, 0.05], [9.37, 4.97, 5.02], [7.11, 5.34, 0.6], [10.58, 7.13, 6.53], [7.28, 9.88, 10.08], [8.21, 1.12, 7.07], [9.54, 3.73, 1.8], [2.5, 8.76, 5.8], [10.0, 8.7, 0.96], [10.81, 9.96, 6.49], [6.96, 4.46, 5.5], [5.37, 10.8, 2.35], [4.68, 9.29, 0.21], [10.78, 0.53, 3.8], [9.72, 6.31, 2.17], [7.89, 0.03, 1.62], [4.62, 7.7, 3.02], [1.17, 2.46, 1.78], [4.56, 6.4, 5.69], [1.78, 4.72, 6.76], [5.11, 1.31, 10.38], [3.9, 2.33, 3.24], [2.81, 10.44, 3.32], [6.52, 2.84, 2.45], [8.1, 9.89, 4.16], [7.72, 2.39, 10.54], [9.82, 5.4, 10.62], [7.87, 9.2, 7.04], [4.29, 5.04, 3.14], [6.87, 8.1, 1.69], [7.78, 7.14, 4.95], [1.92, 0.62, 0.0], [5.15, 1.01, 7.71], [7.56, 3.65, 8.09], [2.54, 9.53, 8.98], [0.1, 2.6, 10.09], [3.76, 3.69, 0.73], [8.65, 2.39, 4.29], [0.46, 7.85, 9.21], [3.02, 0.78, 5.57], [1.86, 6.57, 3.92], [10.61, 2.2, 6.93], [1.13, 5.29, 1.5]], "Si": [[0.74, 1.66, 0.46], [3.65, 4.66, 10.25], [10.38, 5.08, 1.3], [7.88, 5.52, 4.67]]}}, "density": {"method": "The volume that VASP's r²SCAN+rVV10 gave after the learned potential's quench.", "known_error": "It was 4% from the measured density (root mean square) in 45 oxide glasses and dense films.", "g_per_cm3": 6.08}, "thermal_conductivity": {"method": "Calculated by the harmonic theory of Allen and Feldman, in r²SCAN+rVV10 without spin, by our plane-wave PAW DFT code. That relaxed the cell's atoms again at its volume, to 0.003 eV/Å, and found its force constants by perturbation theory, at 500 eV and Γ. They were interpolated to 4×4×4 wavevectors, with the long-ranged forces of the Born charges. A mode's diffusivity sums its couplings to the others by the heat flux, and we gave that sum's delta function a Gaussian's standard deviation of 1.1 meV, which is four spacings of the lower half of the modes. The modes have Bose–Einstein statistics, and the structure is frozen at every temperature. Anharmonicity, the long free paths of sound waves, any electrons' heat and a film's interfaces are left out.", "known_error": "It usually reads low, and it failed its check on films. For about 55 bulk oxide glasses at room temperature, it gave a median 0.8 of the measured value, and 0.65 to 1.1 for eight in ten. About a quarter of those were measured as diffusivities, which we multiplied by our own heat capacities. For 19 oxide and nitride films the median was 0.8 too, but that range was 0.5 to 1.6, and it predicted the changes between one laboratory's films no better than assuming none. In–Zn and In–Ga–Zn oxides read 0.45 to 0.75, and no oxide of Hf or Zr could be checked. Other temperatures are nearly unchecked, and the cold values can be much lower still, as Si₃N₄'s was at 100 K.", "at_300_k_w_per_m_k": 0.703, "along_x_y_and_z_at_300_k_w_per_m_k": [0.73, 0.667, 0.711], "by_temperature_w_per_m_k": {"100 K": 0.415, "150 K": 0.534, "200 K": 0.612, "250 K": 0.666, "300 K": 0.703, "400 K": 0.747, "500 K": 0.771, "600 K": 0.786}}, "dielectric_response": {"method": "Perturbation theory in r²SCAN+rVV10 by our DFT code, on a shifted 2×2×2 mesh, with the ions' part from the harmonic modes at Γ. One soft mode can dominate that part in a cell.", "known_error": "These weren't themselves checked against measurements. In 356 oxide cells both constants were a median 2% above those of a method in VASP, whose static constant erred by about 25% against measured oxides. That one was 1.6 to 1.8 times too high for five of nine films with much La or Zr, and only 0.4 to 0.6 of the four highest measured constants, those of Nb₂O₅, SrTa₂O₆, LaLuO₃ and a bismuth borate.", "electronic_dielectric_constant": 3.97, "static_dielectric_constant": 12.4, "mean_born_charges_e": {"Ga": 2.89, "In": 3.24, "O": -2.05, "Si": 3.22}}, "run_times": ["r²SCAN+rVV10 relaxation, perturbation theory with a field and Allen–Feldman sums in our DFT code (97 atoms): 737 s on 16 vCPUs (AMD EPYC)."]}